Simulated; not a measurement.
{"formula": "Ba4H4ICl3", "space_group": "P4mm", "property": "electric field gradients and quadrupole couplings", "method": {"name": "r²SCAN+rVV10", "program": "dft", "known_error": "In our tests on 74 crystals, 83 quadrupole couplings of various elements lay typically 10% from the measured ones, and within 25% four times in five, though small ones can be far off."}, "notes": ["The gradients are for atoms at rest. Vzz is the tensor's principal value of largest size. A coupling is the size of eQVzz/h, for the isotope's tabulated quadrupole moment Q (Stone, IAEA, INDC(NDS)-0833, 2021). A site's number counts its element's sites in the structure's order.", "Spin–orbit coupling is left out, which can move the gradients at and beside I. In our tests it moved some heavy elements' by next to nothing, and Bi's in Bi₂Se₃ by over half.", "Our tests had no ²H.", "The remaining notes are on the crystal's structure and ground state.", "The gap in r²SCAN+rVV10 is typically 20 to 30% too narrow, by our tests."], "structure": {"cell": {"a": 4.435, "c": 15.034}, "sites": [["Ba", "1a", 0, 0, 0], ["Ba", "1a", 0, 0, 0.4687], ["Ba", "1b", 0.5, 0.5, 0.1928], ["Ba", "1b", 0.5, 0.5, 0.663], ["H", "2c", 0.5, 0, 0.0994], ["H", "2c", 0.5, 0, 0.5696], ["I", "1a", 0, 0, 0.764], ["Cl", "1a", 0, 0, 0.261], ["Cl", "1b", 0.5, 0.5, 0.4091], ["Cl", "1b", 0.5, 0.5, 0.9372]], "relaxed_in": "r²SCAN+rVV10", "starting_structure": "a calculated one, made by putting other elements into a structure from the Materials Project or the Crystallography Open Database and relaxing it with the learned potential PET-OMat"}, "values": {"sites": {"Ba1": {"Vzz_1e21_V_per_m2": 3.3, "asymmetry": 0.0, "isotope": "137Ba", "quadrupole_coupling_size_MHz": 18.8, "highest_NQR_line_MHz": 9.41}, "Ba2": {"Vzz_1e21_V_per_m2": -1.36, "asymmetry": 0.0, "isotope": "137Ba", "quadrupole_coupling_size_MHz": 7.74, "highest_NQR_line_MHz": 3.87}, "Ba3": {"Vzz_1e21_V_per_m2": 1.73, "asymmetry": 0.0, "isotope": "137Ba", "quadrupole_coupling_size_MHz": 9.86, "highest_NQR_line_MHz": 4.93}, "Ba4": {"Vzz_1e21_V_per_m2": 5.36, "asymmetry": 0.0, "isotope": "137Ba", "quadrupole_coupling_size_MHz": 30.6, "highest_NQR_line_MHz": 15.3}, "H1": {"Vzz_1e21_V_per_m2": 0.028, "asymmetry": 0.02, "isotope": "2H", "quadrupole_coupling_size_MHz": 0.0019, "highest_NQR_line_MHz": 0.0014}, "H2": {"Vzz_1e21_V_per_m2": 0.035, "asymmetry": 0.19, "isotope": "2H", "quadrupole_coupling_size_MHz": 0.0024, "highest_NQR_line_MHz": 0.0019}, "I": {"Vzz_1e21_V_per_m2": 1.64, "asymmetry": 0.0, "isotope": "127I", "quadrupole_coupling_size_MHz": 27.2, "highest_NQR_line_MHz": 8.16}, "Cl1": {"Vzz_1e21_V_per_m2": -0.89, "asymmetry": 0.0, "Vzz_axis": "along c (towards a neighbouring Ba)", "isotope": "35Cl", "quadrupole_coupling_size_MHz": 1.77, "highest_NQR_line_MHz": 0.883}, "Cl2": {"Vzz_1e21_V_per_m2": -1.02, "asymmetry": 0.0, "Vzz_axis": "along c (towards a neighbouring Ba)", "isotope": "35Cl", "quadrupole_coupling_size_MHz": 2.02, "highest_NQR_line_MHz": 1.01}, "Cl3": {"Vzz_1e21_V_per_m2": -1.67, "asymmetry": 0.0, "Vzz_axis": "along c", "isotope": "35Cl", "quadrupole_coupling_size_MHz": 3.31, "highest_NQR_line_MHz": 1.65}}}, "ground_state": {"method": "r²SCAN+rVV10", "program": "dft", "energy_above_hull_meV_per_atom": 19, "magnetic_order": "none"}, "notes_on_the_results": {"notes": ["By Löwdin's projections, Cl1's p orbital along the axis of Vzz holds 1.82 electrons, and the two across it 1.82 each on average; Cl2's p orbital along the axis of Vzz holds 1.83 electrons, and the two across it 1.82 each on average; Cl3's p orbital along the axis of Vzz holds 1.86 electrons, and the two across it 1.82 each on average. These counts move charge from anions to cations, so they compare only between sites with like neighbours, and to about 0.03 electron. In our tests an imbalance of under 0.2 electron followed the gradient poorly."]}, "run_times": {"this_property": ["r²SCAN+rVV10 single point with electric field gradients (12 atoms, 144 k-points): 34 s on 4 vCPUs (Intel Xeon).", "r²SCAN+rVV10 single point (12 atoms, 144 k-points): 44 s on 4 vCPUs (Intel Xeon).", "Together these used 5.2 vCPU-minutes."]}}